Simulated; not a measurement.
{"formula": "MgPd3Ag2", "space_group": "Cmmm", "property": "Bader charges", "method": {"name": "r²SCAN, with Bader's analysis of the density", "program": "our DFT code", "known_error": "In our tests on over 100 crystals, our DFT code's and VASP's mean charges of an element differed by 0.01 e in the median, and by about 0.3 e at most, in perchlorates, where our DFT code's match a calculation with all the electrons."}, "notes": ["Sites are numbered by element in the order of the structure's list, and are given only where an element's atoms differ by 0.05 e or more.", "A Bader charge is not an oxidation state: in a salt it's usually smaller, and in an alloy it also counts how the atoms share the space.", "Our own script averages the atoms' charges, and gives any maximum of the density on a bond between two like atoms of a non-metal or metalloid to those atoms.", "Electrons between the atoms, as in an electride, count as an atom's unless the density has a maximum there."], "values": {"mean_charges_e": {"Mg": 1.59, "Pd": -0.55, "Ag": 0.03}, "charges_of_unlike_sites_e": {"Pd1": -0.45, "Pd2": -0.6, "Ag1": -0.05, "Ag2": 0.09, "Ag3": 0.04}, "mean_basin_volumes_Å3": {"Mg": 5.4, "Pd": 19.2, "Ag": 16.2}}, "structure": {"cell": {"a": 4.455, "b": 13.378, "c": 6.398}, "sites": [["Mg", "4i", 0, 0.1626, 0], ["Pd", "4k", 0, 0, 0.2461], ["Pd", "8n", 0, 0.3296, 0.2376], ["Ag", "2b", 0.5, 0, 0], ["Ag", "2c", 0.5, 0, 0.5], ["Ag", "4j", 0, 0.1667, 0.5]], "relaxed_in": "r²SCAN", "starting_structure": "a calculated one from the Alexandria database"}, "ground_state": {"method": "r²SCAN", "program": "our DFT code", "energy_above_hull_meV_per_atom": 16, "magnetic_order": "none"}, "run_times": {"this_property": ["Our DFT code, r²SCAN single point with Bader charges (12 atoms, 480 k-points): 14 s on 16 vCPUs (AMD EPYC)."]}}